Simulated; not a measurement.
{"material": "amorphous Ge₂₈Se₅₃S₁₉", "family": "infrared chalcogenide glasses", "design": {"base": "Se", "second": "Ge", "second_percent": 28, "third": "S", "third_percent": 19, "fourth": null, "fourth_percent": 0}, "nominal_atomic_percent": {"Ge": 28.0, "S": 19.0, "Se": 53.0}, "method": "One cell of this glass, which learned potentials quenched from the melt and DFT then relaxed. One cell's values scatter about the glass's. The melts were cooled under a load, which was chosen to bring six trial glasses near their measured densities. So fast a quench leaves more disorder than a real glass has, and the composition may really crystallise or unmix. VASP then calculated the cells in r²SCAN+rVV10 at one k-point, without spin. A cell counts as relaxed if no force is over 0.15 eV/Å. A learned potential proposes how the ions follow a strain or a field, and directions in which it slides are pinned. That can leave one cell's modulus a fifth too high. The moduli are Voigt's averages, an upper bound. Neighbours are counted within 0.4 Å of the sum of their covalent radii but not across four-membered rings, and their means are over the atoms. The mean bond length averages each kind of bond's median. The formation energy is from the elements' crystals and molecules, whose runs had their own cutoff and k-meshes, with no correction. The electrons' responses are plain r²SCAN's. The spectrum is of independent electrons on a finer mesh, with the empty bands raised by HSE06's shift. Tauc's line is fitted where α is 100,000 to 400,000 per cm. The index is at 1550 nm, from that spectrum alone. The index leaves out the defects' absorption, below the Tauc gap or under 0.25 eV in r²SCAN. A nearly gapless cell's index can be a fifth from the others'.", "check_against_measurements": {"summary": "Against measurements on chalcogenide films and glasses, this method's mean error, and its root-mean-square error in a change, were: density 3% low and 4% (32 cases, and 1 with no value); Young's modulus 14% low and 20% (32 cases); index 7% high and 11% (18 cases); dielectric constant κ 4% high and 24% (8 cases, and 2 with no value); Tauc gap 22% low and 29% (27 cases). Over amorphous materials of all sorts, they were 1% high and 2% for 50 bond lengths, and 1% high and 13% for 53 coordination numbers. Between like materials the Tauc gap did no better than predicting no change. There were too few cases to judge dielectric constant κ. No formation energy or thermal conductivity was compared.", "properties": {"density": {"bar": "met", "least_change_taken_as_resolved": "10%"}, "Young's modulus": {"bar": "missed, with an error in a change of 20%, against a bar of 13% and 44% for predicting no change", "least_change_taken_as_resolved": "22%"}, "refractive index": {"bar": "missed, with an error in a change of 11%, against a bar of 3.5% and 22% for predicting no change", "least_change_taken_as_resolved": "13%"}, "mean bond length": {"bar": "missed, with an error in a change of 2.7% among films, against a bar of 2% and 22% for predicting no change", "least_change_taken_as_resolved": "4%"}, "mean coordination number": {"bar": "missed, with an error in a change of 13% (15% among films), against a bar of 10% and 69% for predicting no change", "least_change_taken_as_resolved": "17%"}}, "failed": {"Tauc gap, between like materials": "an error in a change of 29%, against a bar of 9% and 24% for predicting no change"}}, "atoms_in_the_cell": {"Ge": 28, "S": 19, "Se": 53}, "density_g_per_cm3": 3.754, "youngs_modulus_gpa": 10.781, "mean_coordination": 2.56, "mean_bond_length_angstrom": 2.335, "formation_energy_ev_per_atom": -0.191, "bulk_modulus_gpa": 9.131, "shear_modulus_gpa": 4.136, "failures": [], "structure_from_the_learned_potential": {"cubic_cell_side_angstrom": 14.52, "positions_angstrom": {"Ge": [[6.179, 13.137, 3.174], [11.965, 13.826, 8.5], [4.132, 0.246, 5.59], [3.917, 6.718, 12.321], [12.854, 2.947, 12.629], [11.402, 0.171, 0.291], [2.575, 9.812, 13.384], [9.245, 7.436, 0.614], [5.293, 10.076, 12.638], [13.181, 12.08, 1.805], [5.449, 0.616, 14.412], [4.114, 3.94, 5.537], [0.108, 0.708, 10.417], [12.71, 10.202, 8.184], [5.104, 0.127, 11.402], [12.889, 3.938, 4.428], [7.263, 5.309, 1.45], [3.965, 4.207, 0.256], [1.45, 5.17, 2.741], [0.893, 9.147, 6.517], [11.955, 0.239, 3.809], [9.531, 11.34, 7.591], [10.938, 10.307, 14.13], [3.05, 0.148, 8.49], [7.964, 11.76, 5.218], [3.255, 7.362, 4.75], [5.637, 5.538, 8.4], [13.287, 4.03, 9.614]], "S": [[13.202, 8.999, 6.364], [13.052, 12.254, 7.377], [3.453, 10.375, 11.414], [4.333, 10.365, 0.136], [6.875, 10.994, 3.455], [1.579, 13.633, 9.839], [10.715, 0.637, 5.612], [10.134, 11.351, 5.428], [4.198, 4.478, 12.573], [11.178, 11.108, 1.669], [11.653, 3.073, 10.74], [14.105, 4.29, 6.303], [9.087, 5.72, 8.222], [10.352, 0.055, 2.267], [4.853, 7.551, 8.974], [2.305, 7.228, 2.737], [7.354, 10.969, 7.228], [12.687, 14.148, 10.579], [13.345, 5.101, 12.987]], "Se": [[10.635, 4.552, 4.775], [6.897, 13.589, 0.977], [2.13, 3.468, 4.293], [14.274, 9.593, 9.86], [8.105, 7.172, 2.665], [3.961, 9.62, 4.852], [7.389, 5.977, 6.8], [12.683, 5.288, 7.669], [3.075, 6.886, 10.075], [0.215, 2.341, 8.722], [0.506, 10.624, 1.459], [5.175, 5.947, 4.805], [6.004, 12.741, 10.24], [4.632, 13.265, 7.4], [11.343, 2.505, 14.366], [13.338, 12.812, 4.031], [4.872, 2.313, 1.425], [3.871, 13.548, 3.554], [3.654, 14.137, 13.222], [9.604, 3.626, 8.085], [5.622, 2.105, 5.265], [3.664, 4.271, 7.829], [7.541, 14.08, 4.886], [1.74, 6.939, 6.496], [8.466, 5.549, 13.93], [0.656, 11.12, 13.639], [6.024, 7.803, 12.523], [6.742, 4.42, 10.227], [1.615, 4.247, 0.568], [7.03, 11.592, 12.008], [11.29, 11.882, 12.421], [6.793, 1.313, 12.591], [11.574, 7.306, 0.996], [10.192, 3.993, 2.494], [9.951, 13.608, 13.224], [8.689, 9.547, 14.208], [7.985, 3.25, 2.456], [13.671, 5.656, 2.985], [14.483, 5.465, 11.13], [13.575, 1.929, 3.387], [2.064, 1.02, 6.487], [12.317, 1.201, 7.062], [7.546, 2.671, 8.971], [9.647, 13.407, 8.749], [2.074, 7.495, 13.613], [5.005, 6.003, 1.343], [1.751, 10.426, 4.712], [10.532, 9.614, 8.848], [12.287, 8.44, 13.597], [4.225, 1.702, 9.846], [13.6, 13.874, 0.3], [0.379, 1.681, 12.563], [1.519, 10.308, 8.493]]}}, "structure_relaxed_by_dft": {"cubic_cell_side_angstrom": 14.455, "positions_angstrom": {"Ge": [[6.161, 13.071, 3.133], [11.921, 13.792, 8.496], [4.144, 0.31, 5.54], [3.89, 6.669, 12.249], [12.795, 2.935, 12.611], [11.328, 0.179, 0.312], [2.552, 9.774, 13.263], [9.184, 7.343, 0.553], [5.297, 10.008, 12.551], [13.139, 12.016, 1.794], [5.427, 0.573, 14.312], [4.14, 4.02, 5.479], [0.137, 0.734, 10.412], [12.649, 10.161, 8.218], [5.07, 0.106, 11.293], [12.868, 3.91, 4.448], [7.224, 5.194, 1.446], [3.902, 4.149, 0.246], [1.439, 5.201, 2.721], [0.848, 9.127, 6.483], [11.922, 0.237, 3.797], [9.483, 11.303, 7.617], [10.91, 10.239, 14.084], [3.014, 0.155, 8.44], [7.932, 11.701, 5.214], [3.237, 7.433, 4.689], [5.657, 5.584, 8.34], [13.186, 3.986, 9.586]], "S": [[13.093, 8.952, 6.377], [12.98, 12.2, 7.372], [3.477, 10.327, 11.294], [4.306, 10.279, 0.118], [6.85, 10.921, 3.442], [1.57, 13.557, 9.811], [10.682, 0.658, 5.598], [10.116, 11.331, 5.462], [4.102, 4.421, 12.493], [11.137, 11.023, 1.704], [11.566, 3.015, 10.723], [14.083, 4.269, 6.315], [9.109, 5.552, 8.183], [10.281, 0.016, 2.289], [4.838, 7.6, 8.917], [2.312, 7.252, 2.663], [7.311, 10.907, 7.232], [12.649, 14.108, 10.58], [13.242, 5.11, 12.933]], "Se": [[10.622, 4.529, 4.844], [6.891, 13.482, 0.938], [2.151, 3.514, 4.263], [14.249, 9.544, 9.856], [8.063, 7.091, 2.622], [3.867, 9.724, 4.781], [7.446, 5.954, 6.759], [12.585, 5.229, 7.628], [3.082, 6.864, 9.997], [0.264, 2.357, 8.71], [0.533, 10.563, 1.413], [5.199, 6.072, 4.823], [6.008, 12.663, 10.136], [4.636, 13.25, 7.346], [11.267, 2.516, 14.345], [13.311, 12.744, 4.023], [4.841, 2.259, 1.398], [3.862, 13.518, 3.511], [3.653, 13.987, 13.127], [9.478, 3.417, 8.091], [5.641, 2.161, 5.199], [3.686, 4.293, 7.768], [7.501, 14.02, 4.863], [1.719, 6.936, 6.409], [8.392, 5.434, 13.832], [0.637, 11.101, 13.533], [6.014, 7.721, 12.483], [6.654, 4.462, 10.218], [1.554, 4.23, 0.569], [7.038, 11.518, 11.908], [11.27, 11.837, 12.39], [6.75, 1.309, 12.487], [11.516, 7.197, 0.941], [10.194, 3.947, 2.546], [9.891, 13.537, 13.175], [8.655, 9.473, 14.098], [8.002, 3.156, 2.469], [13.606, 5.672, 3.034], [14.405, 5.421, 11.082], [13.522, 1.923, 3.314], [2.039, 1.009, 6.424], [12.297, 1.212, 7.041], [7.317, 2.647, 8.955], [9.601, 13.392, 8.761], [2.013, 7.465, 13.493], [4.967, 5.9, 1.377], [1.643, 10.479, 4.698], [10.467, 9.586, 8.91], [12.292, 8.395, 13.541], [4.178, 1.724, 9.789], [13.532, 13.823, 0.299], [0.398, 1.696, 12.57], [1.531, 10.269, 8.454]]}}, "run_times": ["melt and quench on a learned NEP in LAMMPS, and an anneal on PET-MAD-S 1.6, 6 runs (100 atoms): 945 to 1,337 s each on 4 vCPUs (AMD EPYC).", "r²SCAN+rVV10 relaxation in VASP, 6 runs (100 atoms): 369 to 2,023 s each on 16 vCPUs (AMD EPYC, Intel Xeon).", "r²SCAN response to a field in VASP, 4 runs (100 atoms): 1,063 to 2,939 s each on 16 vCPUs (AMD EPYC, Intel Xeon).", "r²SCAN+rVV10 force constants in VASP, 4 runs (100 atoms): 485 to 944 s each on 16 vCPUs (AMD EPYC, Intel Xeon).", "r²SCAN+rVV10 elastic constants in VASP, 6 runs (100 atoms): 754 to 1,722 s each on 16 vCPUs (AMD EPYC, Intel Xeon).", "HSE06 levels in VASP, 4 runs (100 atoms): 149 to 289 s each on 16 vCPUs (AMD EPYC, Intel Xeon).", "r²SCAN optical spectrum in VASP, 4 runs (100 atoms): 413 to 881 s each on 16 vCPUs (AMD EPYC, Intel Xeon)."]}